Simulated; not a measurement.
{"material": "amorphous Hf₅₈Ta₃₃Zr₉ oxide", "family": "optical oxide films and glasses", "design": {"base": "Hf", "second": "Ta", "second_percent": 33, "third": "Zr", "third_percent": 9, "fourth": null, "fourth_percent": 0}, "nominal_atomic_percent": {"Hf": 18.33, "O": 68.4, "Ta": 10.43, "Zr": 2.84}, "method": "One cell of this glass, which learned potentials quenched from the melt and DFT then relaxed. One cell's values scatter about the glass's. Springs kept the hot anions from pairing. So fast a quench leaves more disorder than a real glass has, and the composition may really crystallise or unmix. VASP then calculated the cells in r²SCAN+rVV10 at one k-point, without spin. A cell counts as relaxed if no force is over 0.15 eV/Å. A learned potential proposes how the ions follow a strain or a field, and directions in which it slides are pinned. That can leave one cell's modulus a fifth too high. The moduli are Voigt's averages, an upper bound. Neighbours are counted within 1.32 times the cation's usual distance to its three nearest anions, and their means are over the cations. The mean bond length averages each kind of bond's median. The formation energy is from the elements' crystals and molecules, whose runs had their own cutoff and k-meshes, with no correction. The electrons' responses are plain r²SCAN's. The spectrum is of independent electrons on a finer mesh, with the empty bands raised by HSE06's shift. Tauc's line is fitted where α is 30,000 to 200,000 per cm, and no gap is given where it ends well below the cells' lowest transitions. The index is at 633 nm, from ε∞ in a finite field, with that spectrum's dispersion.", "check_against_measurements": {"summary": "Against measurements on dense films and bulk glasses of oxides and oxynitrides, this method's mean error, and its root-mean-square error in a change, were: density 1% low and 5% (45 cases); Young's modulus 18% low and 21% (29 cases); index 1% high and 3% (34 cases); dielectric constant κ 3% low and 37% (76 cases); Tauc gap 13% low and 23% (31 cases, and 1 with no value). Over amorphous materials of all sorts, they were 1% high and 2% for 50 bond lengths, and 1% high and 13% for 53 coordination numbers. No formation energy or thermal conductivity was compared.", "properties": {"density": {"bar": "met", "least_change_taken_as_resolved": "12%"}, "Young's modulus": {"bar": "missed, with an error in a change of 21% (23% among films), against a bar of 11% and 64% for predicting no change", "least_change_taken_as_resolved": "26%"}, "refractive index": {"bar": "missed, with an error in a change of 4.1% among films, against a bar of 3.5% and 19% for predicting no change", "least_change_taken_as_resolved": "7%"}, "dielectric constant κ": {"bar": "missed, with an error in a change of 37% (45% among films), against a bar of 15% and 90% for predicting no change", "least_change_taken_as_resolved": "57%"}, "Tauc gap": {"bar": "missed, with an error in a change of 23%, against a bar of 9% and 39% for predicting no change", "least_change_taken_as_resolved": "26%"}, "mean bond length": {"bar": "missed, with an error in a change of 2.7% among films, against a bar of 2% and 22% for predicting no change", "least_change_taken_as_resolved": "4%"}, "mean coordination number": {"bar": "missed, with an error in a change of 13% (15% among films), against a bar of 10% and 69% for predicting no change", "least_change_taken_as_resolved": "17%"}}}, "atoms_in_the_cell": {"Hf": 19, "O": 69, "Ta": 10, "Zr": 3}, "density_g_per_cm3": 8.267, "youngs_modulus_gpa": 126.127, "mean_coordination": 6.25, "mean_bond_length_angstrom": 2.071, "formation_energy_ev_per_atom": -3.475, "bulk_modulus_gpa": 106.138, "shear_modulus_gpa": 48.438, "failures": [], "structure_from_the_learned_potential": {"cubic_cell_side_angstrom": 10.989, "positions_angstrom": {"Hf": [[2.458, 5.861, 6.697], [8.197, 2.547, 4.936], [10.931, 8.947, 0.978], [8.238, 10.717, 0.024], [10.808, 7.342, 9.227], [2.397, 1.964, 1.706], [4.877, 1.425, 10.198], [3.543, 10.286, 6.817], [9.097, 5.532, 2.381], [3.682, 2.621, 7.463], [5.389, 7.447, 7.062], [4.515, 1.999, 4.299], [6.654, 9.529, 8.827], [3.047, 8.352, 9.471], [4.617, 9.854, 1.659], [10.12, 5.09, 5.522], [7.905, 4.815, 8.06], [10.247, 0.962, 1.905], [0.649, 8.615, 6.435]], "O": [[5.343, 8.325, 2.596], [2.033, 7.426, 5.18], [0.428, 2.619, 1.421], [6.235, 3.135, 4.027], [1.175, 8.43, 10.472], [9.782, 9.416, 5.649], [1.032, 4.564, 6.111], [6.056, 5.489, 7.366], [2.581, 6.708, 2.836], [8.508, 10.569, 8.928], [10.31, 10.746, 0.166], [2.11, 9.379, 7.915], [4.408, 8.858, 5.672], [4.783, 9.343, 8.16], [7.212, 5.152, 10.109], [10.361, 8.908, 7.992], [9.036, 6.386, 9.033], [4.225, 6.167, 5.674], [7.52, 9.385, 4.328], [1.002, 6.94, 7.633], [7.546, 4.228, 1.803], [9.604, 4.326, 0.506], [7.218, 8.939, 10.693], [6.517, 7.119, 5.327], [6.456, 7.484, 8.926], [10.13, 2.802, 5.498], [4.352, 3.549, 5.763], [8.041, 3.044, 9.134], [0.607, 8.93, 3.043], [4.15, 1.048, 6.032], [4.109, 9.22, 10.879], [0.013, 5.224, 3.517], [8.939, 10.15, 2.0], [3.635, 7.079, 7.95], [7.338, 3.627, 6.391], [3.172, 9.616, 3.067], [10.619, 7.15, 5.204], [2.326, 3.584, 0.112], [6.536, 10.703, 1.414], [5.604, 0.441, 3.636], [1.27, 0.158, 1.689], [2.614, 1.281, 3.635], [3.92, 3.065, 2.559], [0.111, 2.789, 9.264], [6.083, 2.653, 0.427], [10.713, 7.001, 1.812], [3.776, 0.865, 0.779], [0.567, 5.518, 10.054], [7.51, 9.095, 7.023], [9.872, 4.288, 7.492], [8.623, 7.042, 3.638], [3.011, 6.493, 10.271], [1.816, 2.184, 7.057], [4.794, 4.998, 0.42], [9.565, 8.13, 10.712], [8.69, 1.701, 0.579], [1.768, 10.189, 5.543], [5.297, 5.655, 3.457], [10.416, 0.892, 7.364], [8.656, 4.449, 4.157], [7.879, 6.662, 1.198], [10.898, 0.544, 3.768], [8.081, 0.778, 6.045], [2.887, 4.493, 8.187], [8.425, 1.366, 3.252], [8.621, 6.243, 6.421], [6.413, 0.316, 9.863], [4.627, 3.216, 9.264], [3.848, 0.851, 8.535]], "Ta": [[7.362, 10.766, 3.16], [9.074, 10.543, 7.08], [8.38, 7.836, 5.254], [3.508, 4.753, 10.103], [1.541, 10.589, 3.68], [7.784, 3.356, 10.958], [0.294, 3.854, 10.728], [7.809, 7.063, 10.415], [0.039, 2.686, 7.226], [0.857, 6.951, 3.461]], "Zr": [[5.552, 4.26, 2.108], [4.158, 7.548, 3.982], [5.948, 4.909, 5.36]]}}, "structure_relaxed_by_dft": {"cubic_cell_side_angstrom": 10.973, "positions_angstrom": {"Hf": [[2.458, 5.855, 6.69], [8.166, 2.541, 4.929], [10.907, 8.917, 0.99], [8.231, 10.719, 10.971], [10.785, 7.323, 9.217], [2.4, 1.98, 1.717], [4.878, 1.422, 10.194], [3.53, 10.287, 6.83], [9.067, 5.528, 2.381], [3.71, 2.611, 7.443], [5.373, 7.44, 7.046], [4.507, 1.986, 4.284], [6.641, 9.517, 8.801], [3.043, 8.349, 9.477], [4.621, 9.883, 1.685], [10.081, 5.081, 5.519], [7.874, 4.806, 8.047], [10.23, 0.967, 1.898], [0.659, 8.604, 6.44]], "O": [[5.37, 8.34, 2.593], [2.01, 7.403, 5.195], [0.426, 2.628, 1.424], [6.229, 3.11, 4.012], [1.169, 8.415, 10.46], [9.788, 9.402, 5.638], [1.017, 4.509, 6.16], [6.033, 5.481, 7.352], [2.579, 6.689, 2.858], [8.5, 10.568, 8.899], [10.302, 10.717, 0.177], [2.1, 9.347, 7.912], [4.385, 8.852, 5.679], [4.76, 9.315, 8.161], [7.205, 5.137, 10.087], [10.338, 8.893, 7.989], [9.012, 6.384, 9.008], [4.218, 6.166, 5.657], [7.513, 9.38, 4.331], [0.999, 6.917, 7.636], [7.542, 4.213, 1.801], [9.588, 4.331, 0.487], [7.222, 8.938, 10.657], [6.49, 7.125, 5.301], [6.432, 7.467, 8.919], [10.093, 2.823, 5.478], [4.332, 3.552, 5.731], [8.024, 3.02, 9.106], [0.601, 8.902, 3.049], [4.203, 1.041, 6.03], [4.107, 9.241, 10.878], [10.972, 5.203, 3.537], [8.927, 10.137, 1.992], [3.621, 7.058, 7.938], [7.311, 3.607, 6.392], [3.167, 9.583, 3.073], [10.598, 7.131, 5.222], [2.334, 3.573, 0.102], [6.547, 10.696, 1.379], [5.548, 0.41, 3.551], [1.276, 0.171, 1.702], [2.612, 1.277, 3.649], [3.906, 3.079, 2.568], [0.123, 2.783, 9.228], [6.085, 2.638, 0.432], [10.688, 6.968, 1.819], [3.778, 0.877, 0.801], [0.587, 5.509, 10.039], [7.502, 9.066, 7.004], [9.845, 4.29, 7.487], [8.626, 7.045, 3.634], [3.02, 6.498, 10.274], [1.847, 2.156, 7.051], [4.797, 4.983, 0.414], [9.549, 8.093, 10.716], [8.693, 1.704, 0.576], [1.777, 10.173, 5.545], [5.296, 5.653, 3.444], [10.416, 0.904, 7.304], [8.602, 4.464, 4.16], [7.835, 6.651, 1.206], [10.872, 0.54, 3.768], [8.047, 0.767, 6.013], [2.897, 4.477, 8.163], [8.403, 1.372, 3.234], [8.57, 6.217, 6.406], [6.408, 0.314, 9.83], [4.639, 3.205, 9.247], [3.854, 0.836, 8.526]], "Ta": [[7.36, 10.746, 3.137], [9.081, 10.547, 7.061], [8.357, 7.837, 5.255], [3.511, 4.75, 10.074], [1.534, 10.578, 3.678], [7.788, 3.355, 10.933], [0.304, 3.838, 10.708], [7.792, 7.057, 10.402], [0.075, 2.726, 7.191], [0.849, 6.934, 3.48]], "Zr": [[5.55, 4.249, 2.101], [4.169, 7.564, 3.971], [5.938, 4.905, 5.343]]}}, "run_times": ["melt and quench on the learned potential PET-MAD-S 1.6 (with VASP's single points, to correct its pressure), 6 runs (98 to 102 atoms): 7,319 to 11,178 s each on 4 vCPUs (AMD EPYC).", "r²SCAN+rVV10 relaxation in VASP, 6 runs (98 to 102 atoms): 327 to 1,118 s each on 16 vCPUs (AMD EPYC, Intel Xeon).", "r²SCAN response to a field in VASP, 4 runs (98 atoms): 1,099 to 2,452 s each on 16 vCPUs (AMD EPYC, Intel Xeon).", "r²SCAN+rVV10 force constants in VASP, 4 runs (98 atoms): 456 to 979 s each on 16 vCPUs (AMD EPYC, Intel Xeon).", "r²SCAN+rVV10 elastic constants in VASP, 6 runs (98 to 102 atoms): 777 to 2,250 s each on 16 vCPUs (AMD EPYC, Intel Xeon).", "HSE06 levels in VASP, 4 runs (98 atoms): 357 to 445 s each on 16 vCPUs (AMD EPYC).", "r²SCAN optical spectrum in VASP, 4 runs (98 atoms): 498 to 1,123 s each on 16 vCPUs (AMD EPYC, Intel Xeon)."]}